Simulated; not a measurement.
{"formula": "SrVO2(PO4)", "space_group": "P2_1/c", "property": "Seebeck coefficient against doping and temperature", "of": {"carriers": "holes"}, "method": {"name": "Boltzmann equation at a constant relaxation time, on r²SCAN's bands with spin–orbit coupling", "program": "The DFT code and BoltzTraP2 26.3.1", "known_error": "In our only tests with gaps over 1 eV in r²SCAN, on three oxides and TiCoSb, whose gaps reach 2.2 eV, it fell short of all 14 measured coefficients, typically by a third. Our checks add no k-points between the lines that a note describes, so a value can occasionally be off by several times what they show, above all where many bands cross near an edge, as in a supercell."}, "notes": ["Each mass is that of one parabolic band with as many holes and the same conductivity or Seebeck coefficient.", "The values without an axis are for grains of all orientations side by side. In so low a symmetry the axes are the conductivity's principal ones, which are found anew at each doping and temperature.", "While one sign of carrier conducts, the coefficient depends on how the relaxation time changes with energy, and not on its length. The second set of values has scattering in proportion to the density of states, which in doped crystals missed measurements by more, nearly always falling short, and sometimes had the wrong sign.", "Doping only moves the Fermi level in the static crystal's bands, which is crude at 10²¹ per cm³. Phonon drag and polarons are left out, and whether the crystal can be so doped or so heated isn't calculated.", "The remaining notes are on the crystal's structure and ground state.", "In our tests on thirteen oxides of pentavalent V, the gap in r²SCAN was from 13% narrower than the measured one to 30% wider, and more often wider."], "caution": "Some of these results are doubtful; see the notes after them.", "values": {"net_doping_per_cm3": [1e+18, 1e+19, 1e+20, 1e+21], "seebeck_coefficient_microvolt_per_K": {"300 K": [676, 478, 282, 106], "600 K": [758, 560, 362, 171], "900 K": [806, 608, 410, 215]}, "seebeck_coefficient_with_scattering_by_density_of_states_microvolt_per_K": {"300 K": [618, 420, 225, 48], "600 K": [703, 505, 307, 116], "900 K": [756, 558, 360, 166]}, "seebeck_coefficient_by_axis_microvolt_per_K": {"best conducting": {"300 K": [674, 476, 280, 99], "600 K": [754, 556, 358, 167], "900 K": [800, 602, 404, 208]}, "second": {"300 K": [683, 485, 291, 124], "600 K": [769, 571, 373, 180], "900 K": [808, 609, 411, 214]}, "third": {"300 K": [672, 474, 278, null], "600 K": [null, null, null, null], "900 K": [null, null, null, null]}}, "conductivity_over_relaxation_time_1e18_per_ohm_m_s": {"300 K": [0.0057, 0.057, 0.55, 4.3], "600 K": [0.0034, 0.034, 0.33, 2.8], "900 K": [0.0023, 0.023, 0.22, 2.0]}, "conductivity_over_relaxation_time_by_axis_1e18_per_ohm_m_s": {"best conducting": {"300 K": [0.0095, 0.095, 0.92, 7.2], "600 K": [0.0055, 0.055, 0.54, 4.5], "900 K": [0.0036, 0.036, 0.35, 3.2]}, "second": {"300 K": [0.0043, 0.043, 0.42, 3.5], "600 K": [0.0029, 0.028, 0.28, 2.5], "900 K": [0.002, 0.02, 0.19, 1.8]}, "third": {"300 K": [0.0032, 0.032, 0.31, null], "600 K": [null, null, null, null], "900 K": [null, null, null, null]}}, "fermi_level_below_the_valence_band_top_eV": {"300 K": [-0.14, -0.08, -0.02, 0.06], "600 K": [-0.35, -0.23, -0.11, 0.02], "900 K": [-0.59, -0.41, -0.23, -0.04]}, "conductivity_mass_in_electron_masses": {"300 K": [5.0, 5.0, 5.1, 6.5], "600 K": [8.3, 8.3, 8.5, 10], "900 K": [12, 12, 13, 14]}, "seebeck_mass_in_electron_masses": {"300 K": [4.1, 4.1, 4.1, 3.8], "600 K": [3.9, 3.9, 3.9, 3.7], "900 K": [3.8, 3.8, 3.7, 3.6]}, "highest_power_factor_over_relaxation_time_1e10_W_per_m_K2_s": {"300 K": 6.0, "600 K": 8.4, "900 K": 9.3}, "doping_at_that_power_factor_per_cm3": {"300 K": 4e+20, "600 K": 8e+20, "900 K": 1e+21}, "seebeck_coefficient_at_that_power_factor_microvolt_per_K": {"300 K": 172, "600 K": 186, "900 K": 215}, "gap_of_these_bands_eV": 2.78}, "structure": {"cell": {"a": 5.492, "b": 9.799, "c": 8.493, "beta": 91.08}, "sites": [["Sr", "4e", 0.1468, 0.1875, 0.425], ["V", "4e", 0.338, 0.59, 0.4116], ["P", "4e", 0.3362, 0.608, 0.7851], ["O", "4e", 0.0819, 0.6349, 0.3293], ["O", "4e", 0.1185, 0.5781, 0.8851], ["O", "4e", 0.257, 0.6617, 0.6182], ["O", "4e", 0.3106, 0.0735, 0.9672], ["O", "4e", 0.4739, 0.0311, 0.2702], ["O", "4e", 0.4924, 0.2169, 0.6411]], "relaxed_in": "r²SCAN", "starting_structure": "a measured one from the Crystallography Open Database"}, "ground_state": {"method": "r²SCAN", "program": "dft", "energy_above_hull_meV_per_atom": 0, "magnetic_order": "none"}, "notes_on_the_results": {"notes": ["The bands have a gap of 2.78 eV, against a gap of 2.78 eV without spin–orbit coupling.", "Within 0.3 eV of their top, the valence bands have maxima at Γ (one valley), at the zone-boundary point k = (0, 0.5, 0) (one valley, 0.06 eV lower) and at the zone-boundary point k = (0, 0.5, 0.5) (one valley, shared by 2 bands, 0.20 eV lower). Here k is in the reciprocal axes of the conventional cell. Valleys with a barrier of under 15 meV between them count as one. Where two bands cross, the interpolation can make the crossing look like a valley.", "The sums count the calculated bands' states within 1.2 eV of the band edges, with BoltzTraP2's limit on the Fermi function's argument (fd._FD_XMAX) set to 60. For the second set, our script finds the mean squared velocity at each energy in bins of 0.005 meV, on up to eight randomly shifted k-meshes.", "BoltzTraP2 interpolated the bands from 140 k-points that symmetry leaves distinct, and misses further points near the edges by about 2 meV. The crystal's lattice planes lie up to 9.8 Å apart, so each k-point near a band edge was put on a line of 12 across the zone, at right angles to those planes. As a check, the sums were repeated with lines of half as many, and with a Fourier series that is smoother from one line to the next, each time with other random shifts. That changes the given tables of Seebeck coefficients and conductivities by 5% or less, with a coefficient's size taken as at least 86 μV/K and at most 500. Any that it changes by over 5%, or doesn't give, is null, as is an axis's coefficient wherever its conductivity is. So is any mass or power factor that rests on one, or itself changes by over 10%, or whose best doping isn't settled.", "The highest power factor is sought among the dopings of 10¹⁷ to 10²¹ per cm³ that give the coefficient the carriers' own sign, and leave the Fermi level within 0.5 eV of the gap. At 900 K it is still rising at one of those limits."]}, "run_times": {"this_property": ["r²SCAN+SOC single point with band energies, 2 runs (36 atoms, 24 k-points): 60 s (bands at 32 k-points) and 83 s (bands at 45 k-points) on 16 vCPUs (AMD EPYC).", "r²SCAN+SOC single point with band energies (36 atoms, 24 k-points, bands at 109 k-points): 2.7 min on 16 vCPUs (Intel Xeon).", "BoltzTraP2, band interpolation and Boltzmann transport, 3 runs (36 atoms, 28 bands): from 21 s (140 irreducible k-points) to 29 s (78 irreducible k-points) on 4 vCPUs (AMD EPYC), summing to 72 s.", "BoltzTraP2, band interpolation and search for valleys (36 atoms, 28 bands, 37 irreducible k-points): 2 s on 4 vCPUs (AMD EPYC).", "Together these used 87 vCPU-minutes."]}}